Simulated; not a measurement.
{"formula": "MnO", "space_group": "Fm-3m", "property": "the optical frequencies, with the atoms that move in each", "method": {"name": "lattice dynamics at Γ, starting from the crystal as relaxed in r²SCAN0", "program": "our DFT code", "run_in": "r²SCAN0", "as_run": ["Our DFT code calculated the vibrations at Γ from displacements in r²SCAN0, for the relaxed crystal, in its magnetic order and averaged over that order's domains."], "in_general": "The harmonic frequencies at the zone centre of the primitive cell are calculated in the ground state's own method and magnetic order, for a metal or an insulator. They leave out the longitudinal shift, anharmonicity and the rest of the zone, so they can't show that a crystal is stable. Against 15 or more crystals' measurements, r²SCAN's and HSE06's highest frequency was typically 2 or 3% off, more if soft. Our DFT code gives the force constants, or VASP the forces on displaced atoms, from which our own scripts take them. The scripts impose the crystal's symmetry and the acoustic sum rule, and find the modes."}, "structure": {"cell": {"a": 4.414}, "sites": [["Mn", "4a", 0, 0, 0], ["O", "4b", 0.5, 0.5, 0.5]], "relaxed_in": "r²SCAN0", "starting_structure": "a measured one from the Crystallography Open Database"}, "values": {"lowest_optical_vibration_at_Γ_in_cm⁻¹": 274, "highest_vibration_at_Γ_without_the_longitudinal_shift_in_cm⁻¹": 274}, "notes_on_the_results": {"notes": ["Our DFT code calculated the vibrations at Γ from displacements in r²SCAN0, for the relaxed crystal, in its magnetic order and averaged over that order's domains.", "Optical vibrations at Γ in cm⁻¹: 274 (×3). Its kinetic energy is 77% O and 23% Mn. In a polar crystal these are the transverse frequencies.", "Each element's frequency in cm⁻¹, if one of its atoms moved in every primitive cell, all in step, with the other atoms held, as a root mean square over sites and directions: Mn 130 and O 241. That leaves out the forces between an atom and its own copies, the nearest 3.1 Å away, so an atom that moved alone could be far faster. The root mean square of all the frequencies at Γ, with the three acoustic ones as zero, is 194 cm⁻¹."]}, "run_times": {"this_calculation": ["Our DFT code, r²SCAN0 finite-difference Γ-point phonons with their ground state (4 atoms, 432 k-points, spin-polarised): 4.7 min on 16 vCPUs (Intel Xeon)."]}}